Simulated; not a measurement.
{"formula": "FeNi", "space_group": "Pnma", "property": "band gap", "method": {"name": "HSE06, without phonons or spin–orbit coupling", "program": "dft", "known_error": "In our tests HSE06 closed several narrow gaps, of up to 0.3 eV, and an optical one of 0.75 eV. A zero can also be false where the real crystal has a lower symmetry."}, "notes": ["The remaining notes are on the crystal's structure and ground state.", "r²SCAN puts the magnetic metals Cr, Fe and Co too low in energy beside many of their compounds, so one that has been made can seem unstable, most of all where that element is among its competing phases.", "r²SCAN can give a metal moments that are too large, or that the real one lacks, and can choose the wrong order."], "caution": "The crystal's structure or ground state is in some doubt; see the notes after the results.", "values": {"band_gap_eV": 0.0}, "structure": {"cell": {"a": 8.862, "b": 4.135, "c": 4.918}, "sites": [["Fe", "4c", 0.0677, 0.25, 0.2421], ["Fe", "4c", 0.3161, 0.25, 0.4892], ["Ni", "4c", 0.0807, 0.25, 0.7498], ["Ni", "4c", 0.3321, 0.25, 0.9874]], "relaxed_in": "r²SCAN", "starting_structure": "a calculated one from the Alexandria database"}, "ground_state": {"method": "r²SCAN", "program": "dft", "energy_above_hull_meV_per_atom": 52, "band_gap_eV": 0.0, "magnetic_order": "ferromagnetic"}, "notes_on_the_results": {"notes": ["Neither spin has a gap at the Fermi level in HSE06.", "The remaining notes are on the crystal's structure and ground state.", "The crystal lies 52 meV per atom above another structure of this formula, a measured one (COD 9010017) in space group P4/mmm."]}, "run_times": {"this_property": ["HSE06 single point with band energies (16 atoms, 108 k-points, bands at 13 k-points, spin-polarised): 3.7 min on 16 vCPUs (Intel Xeon).", "HSE06 single point (16 atoms, 108 k-points, spin-polarised): 4.6 min on 16 vCPUs (Intel Xeon).", "Together these used 2.2 vCPU-hours."]}}